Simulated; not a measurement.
{"formula": "Rb2PtH2", "space_group": "R-3m", "property": "Bader charges", "method": {"name": "r²SCAN+rVV10, with Bader's analysis of the density", "program": "our DFT code", "known_error": "In our tests on over 100 crystals, our DFT code's and VASP's mean charges of an element differed by 0.01 e in the median, and by about 0.3 e at most, in perchlorates, where our DFT code's match a calculation with all the electrons."}, "notes": ["A Bader charge is not an oxidation state: in a salt it's usually smaller, and in an alloy it also counts how the atoms share the space.", "Our own script averages the atoms' charges, and gives any maximum of the density on a bond between two like atoms of a non-metal or metalloid to those atoms.", "The values leave out spin–orbit coupling.", "The remaining notes are on the crystal's structure and ground state.", "The gap in r²SCAN+rVV10 is typically 20 to 30% too narrow, by our tests.", "With spin–orbit coupling a gap in r²SCAN+rVV10 is usually too narrow, so it needn't be nearer the real one than the gap without."], "caution": "The crystal's structure or ground state is in some doubt; see the notes after the results.", "structure": {"cell": {"a": 5.192, "c": 17.674}, "sites": [["Rb", "6c", 0, 0, 0.2528], ["Pt", "3a", 0, 0, 0], ["H", "6c", 0, 0, 0.0937]], "relaxed_in": "r²SCAN+rVV10", "starting_structure": "a calculated one from the Open Quantum Materials Database"}, "values": {"mean_charges_e": {"Rb": 0.77, "Pt": -0.74, "H": -0.4}, "mean_basin_volumes_Å3": {"Rb": 30.2, "Pt": 38.9, "H": 12.4}}, "ground_state": {"method": "r²SCAN+rVV10", "program": "our DFT code", "energy_above_hull_meV_per_atom": 27, "magnetic_order": "none"}, "notes_on_the_results": {"notes": ["The basins leave out 10% of the cell, where the density is under 0.001 electrons per bohr³.", "The remaining notes are on the crystal's structure and ground state.", "Another structure of this formula, one from Alexandria in space group I4/mmm, lies 18 meV per atom below the crystal."]}, "run_times": {"this_property": ["Our DFT code, r²SCAN+rVV10 single point with Bader charges (5 atoms, 245 k-points): 10 s on 4 vCPUs (Intel Xeon)."]}}